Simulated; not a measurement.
{"formula": "H14B12O12", "space_group": "P2_1/c", "property": "orbital make-up of the electronic states", "method": {"name": "r²SCAN+rVV10, with Löwdin's projections of the states", "program": "our DFT code", "known_error": "In our tests on 61 crystals, our DFT code and VASP agreed within 0.05 eV on a centre and 1 point on a share nine times in ten, but another choice of orbitals often changes a share by 10 to 60% of itself, and typically moves a centre by 0.1 eV, or by 0.3 for an early metal's d and 0.7 for a metal's p."}, "notes": ["Our DFT code projects the states on free atoms' orbitals, made orthogonal by Löwdin's method, and our own script averages over energy, so counts and shares are approximate.", "A shell's centre is the mean energy of the middle 80% of its filled states, over all its element's atoms, and its marks are the means around their 10% and 90% points. Its count includes its share of the bonds, so a formally empty shell has one too.", "Energies are from the valence-band top, and states are counted down to −12 eV. A shell may have gaps between its marks, so its centre is a mean and needn't be a level. Weight in a distant band can pull a mark far out, and the centre too.", "The shares of the highest filled and the lowest empty state are means over any states that are degenerate with them. Those within 0.3 eV can differ, since a flatter band nearby can outweigh that state.", "The remaining notes are on the crystal's structure and ground state.", "The gap in r²SCAN+rVV10 is typically 20 to 30% too narrow, by our tests."], "caution": "Some of these results are doubtful; see the notes after them.", "structure": {"cell": {"a": 8.131, "b": 8.189, "c": 11.576, "beta": 134.7}, "sites": [["H", "4e", 0.0139, 0.0643, 0.1873], ["H", "4e", 0.1834, 0.6108, 0.7895], ["H", "4e", 0.2919, 0.648, 0.5183], ["H", "4e", 0.3204, 0.1229, 0.111], ["H", "4e", 0.3362, 0.1606, 0.9088], ["H", "4e", 0.4363, 0.7461, 0.8535], ["H", "4e", 0.4465, 0.1415, 0.3381], ["B", "4e", 0.0612, 0.5037, 0.8888], ["B", "4e", 0.0681, 0.6869, 0.9766], ["B", "4e", 0.1457, 0.1648, 0.5187], ["B", "4e", 0.151, 0.6304, 0.1604], ["B", "4e", 0.2026, 0.0865, 0.6894], ["B", "4e", 0.282, 0.5308, 0.1047], ["O", "4e", 0.1218, 0.5009, 0.7966], ["O", "4e", 0.1296, 0.6554, 0.4614], ["O", "4e", 0.2726, 0.204, 0.0289], ["O", "4e", 0.2732, 0.7408, 0.2952], ["O", "4e", 0.381, 0.1547, 0.8495], ["O", "4e", 0.4787, 0.0469, 0.3048]], "relaxed_in": "r²SCAN+rVV10", "starting_structure": "a measured one from the Crystallography Open Database"}, "values": {"filled_shells": {"H 1s": {"electrons_per_atom": 0.4, "centre_eV": -8.46, "lower_mark_eV": -10.1, "upper_mark_eV": -4.6}, "B 2p": {"electrons_per_atom": 1.9, "centre_eV": -5.22, "lower_mark_eV": -10.3, "upper_mark_eV": -0.6}, "O 2p": {"electrons_per_atom": 4.9, "centre_eV": -5.35, "lower_mark_eV": -9.3, "upper_mark_eV": -2.1}}, "shares_within_0.3_eV_of_the_valence_band_top_percent": {"B 2p": 51, "O 2p": 44, "H 1s": 2, "the rest": 4}, "shares_within_0.3_eV_of_the_conduction_band_bottom_percent": {"B 2p": 24, "H 1s": 16, "O 2p": 7, "the rest": 52}, "shares_of_the_highest_filled_state_percent": {"B 2p": 49, "O 2p": 47, "H 1s": 1, "the rest": 3}, "shares_of_the_lowest_empty_state_percent": {"B 2p": 24, "H 1s": 17, "O 2p": 5, "the rest": 53}}, "ground_state": {"method": "r²SCAN+rVV10", "program": "our DFT code", "energy_above_hull_meV_per_atom": 251, "magnetic_order": "none"}, "notes_on_the_results": {"notes": ["What a shell has below the lowest energy that is counted, as in the 2s bands of N, O and F, is left out, so its count can be short. That limit may run through a band here, so the marks and centres of H 1s and B 2p may depend on it.", "The rest of the states lies in shells that aren't named, such as most elements' outer s, or in no orbital, as between the atoms. At the conduction-band bottom it is so large that the named shells are a poor description."]}, "run_times": {"this_property": ["Our DFT code, r²SCAN+rVV10 single point with density of states (76 atoms, 3×3×3 k-mesh, 7×7×7 k-mesh for the density of states): 2.6 min on 16 vCPUs (Intel Xeon)."]}}